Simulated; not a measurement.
{"formula": "CsGdO2", "space_group": "R-3m", "property": "electric field gradients and quadrupole couplings", "method": {"name": "r²SCAN", "program": "dft", "known_error": "In our tests on 74 crystals, none a known magnet or with a U, 83 quadrupole couplings lay typically 10% from the measured ones, but small ones can be far off, and in four salts with nearly degenerate d orbitals Fe's Mössbauer splittings were mostly 1.6 to 3 times too large."}, "notes": ["The gradients are for atoms at rest. Vzz is the tensor's principal value of largest size. A coupling is the size of eQVzz/h, for the isotope's tabulated quadrupole moment Q (Stone, IAEA, INDC(NDS)-0833, 2021).", "Spin–orbit coupling is left out, which can move the gradients at and beside Gd. In our tests it moved some heavy elements' by next to nothing, and Bi's in Bi₂Se₃ by over half.", "The gradient at Gd is less sure than the known error says: in our tests on three metals, Gd's was 0.4 to 1.6 times the measured one.", "The gradients are those of the magnetic state, whose order, uneven filling of the orbitals or slight distortion can give a site a gradient or an asymmetry that the structure's symmetry forbids. Where it makes a site's atoms differ, the largest is given. An NQR line leaves out the hyperfine field of that order, which would split it.", "The remaining notes are on the crystal's structure and ground state.", "The gap in r²SCAN is typically 20 to 30% too narrow, by our tests.", "r²SCAN can choose the wrong magnetic order, or give one to a crystal that really has none."], "values": {"sites": {"Cs": {"Vzz_1e21_V_per_m2": -23.5, "asymmetry": 0.0, "isotope": "133Cs", "quadrupole_coupling_size_MHz": 1.95, "highest_NQR_line_MHz": 0.417}, "Gd": {"Vzz_1e21_V_per_m2": 21.1, "asymmetry": 0.0, "isotope": "155Gd", "quadrupole_coupling_size_MHz": 647, "highest_NQR_line_MHz": 324}, "O": {"Vzz_1e21_V_per_m2": 0.189, "asymmetry": 0.06, "Vzz_axis": "along c", "isotope": "17O", "quadrupole_coupling_size_MHz": 0.117, "highest_NQR_line_MHz": 0.035}}}, "structure": {"cell": {"a": 3.588, "c": 20.594}, "sites": [["Cs", "3a", 0, 0, 0], ["Gd", "3b", 0, 0, 0.5], ["O", "6c", 0, 0, 0.2221]], "relaxed_in": "r²SCAN", "starting_structure": "a calculated one from the Alexandria database"}, "ground_state": {"method": "r²SCAN", "program": "dft", "energy_above_hull_meV_per_atom": 0, "magnetic_order": "antiferromagnetic"}, "notes_on_the_results": {"notes": ["By Löwdin's projections, O's p orbital along the axis of Vzz holds 1.65 electrons, and the two across it 1.66 each on average. These counts move charge from anions to cations, so they compare only between sites with like neighbours, and to about 0.03 electron. In our tests an imbalance of under 0.2 electron followed the gradient poorly."]}, "run_times": {"this_property": ["r²SCAN single point with electric field gradients (8 atoms, 392 k-points, spin-polarised): 27 s on 16 vCPUs (Intel Xeon).", "r²SCAN single point (8 atoms, 392 k-points, spin-polarised): 32 s on 16 vCPUs (Intel Xeon).", "Together these used 16 vCPU-minutes."]}}